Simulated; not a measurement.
{"formula": "La2Pd5Cu2Ag", "space_group": "P4/mbm", "property": "Bader charges", "method": {"name": "r²SCAN, with Bader's analysis of the density", "program": "our DFT code", "known_error": "In our tests on over 100 crystals, our DFT code's and VASP's mean charges of an element differed by 0.01 e in the median, and by about 0.3 e at most, in perchlorates, where our DFT code's match a calculation with all the electrons."}, "notes": ["A Bader charge is not an oxidation state: in a salt it's usually smaller, and in an alloy it also counts how the atoms share the space.", "Our own script averages the atoms' charges, and gives any maximum of the density on a bond between two like atoms of a non-metal or metalloid to those atoms.", "Electrons between the atoms, as in an electride, count as an atom's unless the density has a maximum there."], "structure": {"cell": {"a": 9.499, "c": 3.969}, "sites": [["La", "4g", 0.1812, 0.6812, 0], ["Pd", "2c", 0, 0.5, 0.5], ["Pd", "8j", 0.0652, 0.2082, 0.5], ["Cu", "4g", 0.3834, 0.8834, 0], ["Ag", "2a", 0, 0, 0]], "relaxed_in": "r²SCAN", "starting_structure": "a calculated one from the Alexandria database"}, "values": {"mean_charges_e": {"La": 1.54, "Pd": -0.55, "Cu": -0.1, "Ag": -0.13}, "mean_basin_volumes_Å3": {"La": 19.8, "Pd": 19.1, "Cu": 12.5, "Ag": 18.9}}, "ground_state": {"method": "r²SCAN", "program": "our DFT code", "energy_above_hull_meV_per_atom": 41, "magnetic_order": "none"}, "run_times": {"this_property": ["Our DFT code, r²SCAN single point with Bader charges (20 atoms, 252 k-points): 14 s on 16 vCPUs (AMD EPYC)."]}}